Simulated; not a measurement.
{"formula": "YFe6Ga6", "space_group": "Immm", "property": "plasma frequency and Fermi velocity", "method": {"name": "r²SCAN", "program": "The DFT code and BoltzTraP2 26.3.1", "known_error": "In our tests on 28 metals, its plasma frequencies missed the measured ones by 13% in the median and were mostly too high, most of all in the magnets Fe and FeSn, at 1.7 and 2.6 times the measured."}, "notes": ["BoltzTraP2 interpolated the bands from 3357 irreducible k-points. The sums over the Fermi surface are at 300 K, without spin–orbit coupling. The plasma frequency is Drude's, unscreened. All electrons are taken to have one mean free path λ, which isn't calculated. Correlations that make electrons heavier are left out.", "These are the figures of the magnetic order that is given, and can change much with that order.", "The remaining notes are on the crystal's structure and ground state.", "r²SCAN can give a metal moments that are too large, or that the real one lacks, and can choose the wrong order."], "values": {"plasma_frequency_eV": 3.11, "rms_fermi_velocity_1e5_m_per_s": 3.59, "resistivity_times_mean_free_path_1e-16_ohm_m2": 21.8, "lowest_plasma_frequency_eV": 2.56, "highest_plasma_frequency_eV": 3.9, "resistivity_times_mean_free_path_along_best_axis_1e-16_ohm_m2": 16.7, "resistivity_times_mean_free_path_along_worst_axis_1e-16_ohm_m2": 27.0, "spin_polarisation_of_current_percent": 65}, "structure": {"cell": {"a": 5.009, "b": 8.553, "c": 8.627}, "sites": [["Y", "2a", 0, 0, 0], ["Fe", "4h", 0, 0.2579, 0.5], ["Fe", "8k", 0.25, 0.25, 0.25], ["Ga", "4g", 0, 0.3338, 0], ["Ga", "4i", 0, 0, 0.3459], ["Ga", "4j", 0.5, 0, 0.1884]], "relaxed_in": "r²SCAN", "starting_structure": "a calculated one from the Materials Project"}, "ground_state": {"method": "r²SCAN", "program": "dft", "energy_above_hull_meV_per_atom": 0, "magnetic_order": "ferromagnetic"}, "notes_on_the_results": {"notes": ["The plasma frequency is 3.90 eV along b, 2.71 along a and 2.56 along c, with a root mean square of 3.11.", "The resistivity times λ is 16.7 × 10⁻¹⁶ Ω m² along b, 24.7 along a and 27.0 along c, with a harmonic mean of 21.8.", "The mean plasma frequency is 2.82 eV for the majority spin and 1.31 eV for the minority spin, which add in squares. In these sums the two spins have 0.31 and 0.10 states per eV and atom, with root-mean-square velocities of 3.76 and 3.03 × 10⁵ m/s. With one relaxation time, the current's spin polarisation is 65%, in favour of the majority spin."]}, "run_times": {"this_property": ["r²SCAN single point with band energies, 17 runs (13 atoms, 576 k-points, spin-polarised): from 30 s (bands at 200 k-points) to 96 s (bands at 415 k-points) on 16 vCPUs, summing to 15 min.", "BoltzTraP2, band interpolation and Boltzmann transport, 4 runs (13 atoms, 16 bands): from 6 s (72 irreducible k-points) to 15 s (1,245 irreducible k-points) on 4 vCPUs, summing to 36 s.", "BoltzTraP2, band interpolation and Boltzmann transport (13 atoms, 16 bands, 3,357 irreducible k-points): 40 s on 32 vCPUs (AMD EPYC).", "Together these used 4.3 vCPU-hours."]}}